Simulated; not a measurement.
{"material": "amorphous SiO₂/largely crystalline HfO₂ with an oxide layer of 50% Gd and 50% Ta", "family": "dipole layers between amorphous silica and largely crystalline hafnia", "design": {"dopant": "Gd", "codopant": "Ta", "share": 50}, "added_cations_1e14_per_cm2": {"Gd": 3.63, "Ta": 3.63}, "method": "Learned potentials made this structure. NEP89 quenched the two films, and PET-MAD relaxed them, and then, with every mass set to 25 u, melted the middle of the stack at 5000 K, held it at 3200 K for 4.5 ps, cooled it to 1400 K in 9 ps and then to 100 K, and relaxed it. r²SCAN in VASP at 420 eV (PAW, Γ point, dipole correction) then relaxed it for up to 12 steps, towards 0.12 eV/Å. Atoms tagged 0 stayed where the potentials put them, and those tagged 2 moved as one body. A threshold shift is the vacuum step of a blank, which is the same stack with a layer of HfO₂, less this stack's. The learned potential is poor for open 4f shells, so it melted Y in place of Gd, and only the DFT relaxation tells the two apart. There Gd is trivalent, with its 4f electrons held in the core, so their levels are left out of the gap. Our DFT code has no PAW file of Eu, Gd or Yb with 4f in the core, so VASP calculated these cells. The undoped ones are our DFT code's.", "check_against_measurements": "This method missed its check: for six elements, differences between mean shifts were 0.32 V off, where 0.25 was allowed and predicting no change gives 0.44. That supports a large change's direction, and not its size. The other quantities are unchecked. Measured with Gd alone, in other stacks: about −0.35 V from a cap of unknown dose, though +0.11 V without the gate's silicon overlayer (Caraveo-Frescas et al., Applied Physics Letters, 2012).", "limits": "There is no silicon channel, gate metal or fixed charge, and the layer was put at the interface by hand. The potentials have no explicit long-range electrostatics. PET-MAD's energies favour large dipoles more than r²SCAN's do, so it probably exaggerates differences between layers. The slab's free faces can set its gap. The melt's height is fixed by an assumed volume for each oxide, which the added thickness mostly repeats.", "note": "This is one small glass. Its step scatters from glass to glass by 0.6 to 1.2 V, depending on the layer, so only the mean of many is a prediction. A state's shares are of its weight inside VASP's PAW spheres, and another division would give other shares.", "zero_of_the_shifts": "The blank only adds HfO₂ to HfO₂, which should shift nothing, yet its vacuum step lies 0.26 ± 0.05 V from that of the stack with no layer, for an unknown cause. So the zero of these shifts is unsure by about that much, and those from the blank were mostly more negative than the measured ones. This layer's mean shift is negative from the blank and positive from the stack with no layer, so the calculation doesn't show which way it moves a threshold.", "threshold_shift_of_all_cells_V": {"mean": -0.164, "standard_error": 0.07, "cells": 128, "mean_from_the_stack_with_no_layer": 0.1}, "r2SCAN": {"vacuum_step_hafnia_less_silica_eV": -1.836, "slab_gap_eV": 4.06, "highest_filled_state_shares": {"O": 0.96, "Si": 0.01, "Hf": 0.0, "Ta": 0.01, "Gd": 0.02}, "lowest_empty_state_shares": {"O": 0.13, "Si": 0.0, "Hf": 0.85, "Ta": 0.02, "Gd": 0.0}, "threshold_shift_V": -0.167, "largest_force_left_eV_per_angstrom": 0.709, "dopants": {"Gd": {"effective_coordination_number": 4.69, "oxygen_bond_angstrom": 2.258, "share_of_its_oxygens_on_Si": 0.71, "share_of_its_oxygens_on_Hf": 0.24}, "Ta": {"effective_coordination_number": 4.51, "oxygen_bond_angstrom": 1.916, "share_of_its_oxygens_on_Si": 0.12, "share_of_its_oxygens_on_Hf": 0.65}}, "Si_O_Si_bridges": 40, "oxygens_on_one_Si": 16, "O_O_bonds": 0}, "structure_from_the_learned_potentials": {"cell_angstrom": [10.5, 10.5, 30.0], "elements": "O O Si O Si Si Si O O O O Si O O O O O O O Si O Si O Si O Si Si O O Si O Si O O O O O Si O O Si O Si Si O O Si O O O O Si Si O O O Si O Si O O O O O O O O Si O Si Si O Hf O O Hf O Hf O O Hf O Hf O O O O O Hf Hf O O Hf O O O O Hf O O Hf O O O O O O O Hf Hf O O O O Hf O Hf O Hf Hf O O Hf Hf Hf O O Hf O O Hf O Hf O O O O Hf O Hf O O O O O O Ta O O O O Gd O O Ta O O O O Gd Gd O O Ta Ta O Gd O", "tags": "011100011011011010010101011011011011110001000101111110110001100010011101221111111222212112211211212112111122122121222221122211212222211122112121111111111111111111111111", "positions_angstrom": [[1.367, 3.552, 9.106], [0.255, 4.506, 11.218], [7.026, 4.712, 9.642], [2.843, 3.545, 11.282], [2.68, 0.043, 7.311], [1.785, 3.06, 7.61], [7.221, 2.867, 5.995], [5.049, 10.44, 13.783], [8.929, 9.287, 11.078], [1.906, 1.447, 7.543], [6.585, 0.057, 11.543], [4.434, 10.266, 15.262], [5.672, 4.278, 8.698], [3.308, 9.117, 15.337], [6.797, 7.994, 10.811], [3.459, 10.0, 8.657], [5.65, 9.807, 16.303], [0.466, 3.497, 6.685], [2.461, 7.602, 8.637], [3.641, 4.256, 14.839], [6.526, 1.433, 5.594], [2.231, 7.173, 11.285], [8.234, 2.994, 7.347], [7.395, 9.479, 10.654], [9.153, 5.465, 6.617], [6.406, 6.824, 11.839], [8.934, 4.104, 16.249], [6.089, 9.77, 6.828], [0.629, 10.154, 11.909], [5.745, 0.918, 12.648], [8.081, 5.749, 8.936], [0.01, 9.077, 10.919], [3.782, 1.113, 15.894], [5.876, 3.805, 6.208], [5.087, 2.059, 17.96], [0.629, 7.607, 11.228], [6.372, 5.413, 10.979], [0.288, 1.153, 12.407], [10.291, 7.312, 7.93], [7.688, 7.738, 7.406], [4.943, 3.433, 7.519], [6.095, 5.839, 17.799], [8.811, 6.591, 7.738], [9.366, 3.856, 6.465], [3.839, 0.305, 6.164], [3.386, 8.248, 10.772], [5.399, 0.698, 6.56], [1.804, 1.659, 12.635], [10.018, 2.017, 11.224], [8.937, 4.028, 12.766], [2.4, 2.28, 17.858], [1.713, 4.345, 10.462], [9.371, 3.508, 11.319], [5.242, 8.067, 8.618], [8.107, 3.614, 10.261], [3.547, 3.017, 13.823], [3.756, 8.474, 9.189], [8.5, 3.417, 5.076], [6.584, 8.789, 7.995], [4.477, 1.599, 11.876], [2.329, 5.817, 10.386], [1.533, 9.385, 7.015], [3.312, 3.668, 7.308], [7.314, 9.8, 9.044], [6.7, 1.978, 13.414], [0.505, 9.265, 9.408], [5.182, 1.82, 7.75], [3.789, 2.291, 17.032], [10.174, 3.047, 16.397], [3.177, 2.421, 12.382], [1.046, 8.33, 8.194], [9.92, 1.283, 13.717], [8.467, 9.6, 23.39], [4.969, 0.535, 24.917], [8.504, 8.079, 16.501], [3.215, 10.462, 20.542], [1.454, 9.549, 21.235], [5.647, 5.206, 19.663], [8.468, 9.105, 21.118], [3.871, 10.065, 18.675], [10.412, 2.678, 20.807], [10.215, 5.468, 23.108], [1.463, 4.348, 23.394], [3.217, 0.212, 23.106], [3.216, 5.459, 23.099], [1.015, 7.789, 16.741], [10.217, 0.217, 23.098], [9.959, 0.155, 16.227], [2.709, 8.697, 17.481], [6.717, 6.935, 24.49], [1.465, 0.534, 24.918], [10.206, 1.305, 19.16], [6.52, 2.3, 20.932], [1.463, 2.976, 24.868], [4.97, 6.825, 20.802], [8.829, 4.237, 21.283], [4.962, 2.977, 24.872], [0.584, 1.588, 17.438], [3.215, 2.933, 22.912], [7.813, 0.455, 17.772], [5.85, 0.235, 18.141], [8.464, 5.787, 24.924], [1.242, 6.762, 21.537], [10.315, 3.844, 19.233], [7.93, 9.476, 14.102], [1.884, 1.62, 20.62], [10.216, 8.19, 22.911], [6.716, 8.189, 22.907], [6.491, 8.199, 20.748], [10.217, 6.938, 24.496], [4.966, 5.786, 24.913], [1.383, 10.18, 17.592], [10.217, 2.941, 22.91], [7.707, 3.172, 15.666], [3.217, 6.932, 24.487], [3.216, 8.185, 22.903], [10.218, 1.684, 24.492], [6.718, 0.216, 23.1], [6.717, 1.682, 24.496], [3.163, 3.183, 20.768], [8.543, 1.649, 21.022], [8.468, 0.534, 24.918], [1.466, 9.599, 23.389], [3.217, 1.682, 24.496], [0.023, 8.099, 20.808], [4.859, 9.405, 21.286], [8.466, 8.229, 24.864], [2.945, 6.614, 20.699], [4.966, 8.227, 24.861], [8.468, 2.976, 24.866], [4.966, 4.344, 23.393], [6.717, 5.464, 23.102], [8.467, 4.351, 23.396], [8.59, 4.895, 17.618], [6.6, 0.431, 20.034], [9.885, 6.589, 19.643], [1.469, 8.228, 24.862], [4.968, 9.598, 23.39], [4.485, 1.582, 20.766], [8.595, 0.166, 19.604], [1.468, 5.786, 24.92], [1.463, 4.064, 21.343], [6.711, 2.937, 22.915], [4.975, 5.074, 14.42], [5.094, 3.974, 21.316], [2.348, 5.232, 14.798], [6.097, 7.51, 17.068], [7.594, 6.589, 12.978], [4.261, 7.437, 16.955], [3.495, 4.948, 19.634], [6.415, 7.228, 15.248], [3.918, 7.081, 14.303], [7.303, 6.338, 20.178], [9.851, 9.096, 18.942], [10.135, 8.972, 17.082], [9.082, 5.254, 15.086], [6.425, 8.621, 18.7], [2.426, 7.856, 19.304], [2.303, 6.822, 12.845], [0.382, 5.631, 13.658], [7.081, 4.273, 13.877], [10.052, 7.546, 14.089], [3.903, 3.718, 16.334], [8.257, 7.752, 14.479], [8.874, 5.061, 19.511], [5.078, 7.186, 12.589], [8.298, 1.047, 14.955], [6.964, 3.668, 19.552]]}, "structure_after_r2SCAN": {"cell_angstrom": [10.5, 10.5, 30.0], "elements": "O O Si O Si Si Si O O O O Si O O O O O O O Si O Si O Si O Si Si O O Si O Si O O O O O Si O O Si O Si Si O O Si O O O O Si Si O O O Si O Si O O O O O O O O Si O Si Si O Hf O O Hf O Hf O O Hf O Hf O O O O O Hf Hf O O Hf O O O O Hf O O Hf O O O O O O O Hf Hf O O O O Hf O Hf O Hf Hf O O Hf Hf Hf O O Hf O O Hf O Hf O O O O Hf O Hf O O O O O O Ta O O O O Gd O O Ta O O O O Gd Gd O O Ta Ta O Gd O", "tags": "011100011011011010010101011011011011110001000101111110110001100010011101221111111222212112211211212112111122122121222221122211212222211122112121111111111111111111111111", "positions_angstrom": [[1.367, 3.552, 9.106], [0.25, 4.306, 11.281], [7.042, 4.686, 9.626], [2.835, 3.417, 11.362], [2.68, 0.043, 7.311], [1.785, 3.06, 7.61], [7.221, 2.867, 5.995], [5.0, 10.075, 13.723], [8.935, 9.223, 11.069], [1.906, 1.447, 7.543], [6.561, -0.012, 11.552], [4.574, 9.893, 15.264], [5.672, 4.278, 8.698], [3.567, 8.63, 15.492], [6.769, 7.962, 10.843], [3.459, 10.0, 8.657], [5.932, 9.692, 16.178], [0.466, 3.497, 6.685], [2.461, 7.602, 8.637], [3.693, 3.826, 14.98], [6.526, 1.433, 5.594], [2.242, 7.075, 11.283], [8.234, 2.994, 7.347], [7.393, 9.438, 10.654], [9.153, 5.465, 6.617], [6.567, 6.734, 11.868], [9.219, 3.325, 16.364], [6.089, 9.77, 6.828], [0.641, 10.116, 11.936], [5.602, 0.691, 12.674], [8.081, 5.749, 8.936], [0.026, 9.048, 10.921], [3.783, 0.682, 15.863], [5.876, 3.805, 6.208], [5.223, 1.422, 17.993], [0.676, 7.594, 11.234], [6.418, 5.373, 10.968], [0.111, 1.039, 12.511], [10.291, 7.312, 7.93], [7.688, 7.738, 7.406], [4.943, 3.433, 7.519], [6.205, 4.873, 17.927], [8.811, 6.591, 7.738], [9.366, 3.856, 6.465], [3.839, 0.305, 6.164], [3.426, 8.14, 10.78], [5.399, 0.698, 6.56], [1.54, 1.78, 12.774], [9.825, 1.859, 11.305], [8.835, 3.927, 12.77], [2.549, 1.588, 17.999], [1.714, 4.226, 10.516], [9.297, 3.396, 11.341], [5.242, 8.067, 8.618], [8.119, 3.566, 10.21], [3.591, 2.653, 13.899], [3.756, 8.474, 9.189], [8.5, 3.417, 5.076], [6.584, 8.789, 7.995], [4.246, 1.25, 11.911], [2.293, 5.714, 10.381], [1.533, 9.385, 7.015], [3.312, 3.668, 7.308], [7.314, 9.8, 9.044], [6.456, 1.785, 13.481], [0.505, 9.265, 9.408], [5.182, 1.82, 7.75], [3.896, 1.738, 17.094], [10.138, 1.997, 16.615], [3.054, 2.218, 12.448], [1.046, 8.33, 8.194], [9.722, 0.986, 13.819], [8.76, 8.496, 23.434], [5.262, -0.568, 24.962], [8.694, 7.407, 16.705], [3.504, 9.443, 20.57], [1.755, 8.473, 21.309], [5.904, 4.204, 19.82], [8.74, 8.076, 21.167], [4.217, 9.347, 18.667], [10.663, 1.601, 20.863], [10.507, 4.364, 23.153], [1.756, 3.245, 23.438], [3.51, -0.892, 23.15], [3.508, 4.355, 23.144], [1.497, 6.925, 16.84], [10.51, -0.887, 23.142], [10.296, -0.693, 16.305], [3.131, 7.932, 17.534], [7.01, 5.831, 24.535], [1.758, -0.57, 24.963], [10.49, 0.204, 19.3], [6.812, 1.284, 20.982], [1.755, 1.872, 24.912], [5.4, 5.778, 21.043], [9.101, 3.16, 21.37], [5.255, 1.874, 24.916], [0.815, 0.707, 17.606], [3.508, 1.83, 22.956], [8.061, -0.22, 17.828], [6.053, -0.39, 18.13], [8.757, 4.684, 24.969], [1.559, 5.754, 21.461], [10.524, 2.734, 19.252], [7.991, 9.028, 14.348], [2.193, 0.568, 20.65], [10.508, 7.087, 22.956], [7.009, 7.085, 22.952], [6.803, 7.201, 20.779], [10.51, 5.834, 24.541], [5.259, 4.682, 24.958], [1.684, 9.31, 17.737], [10.51, 1.837, 22.955], [7.841, 2.654, 15.783], [3.51, 5.829, 24.531], [3.509, 7.081, 22.947], [10.51, 0.58, 24.536], [7.011, -0.888, 23.145], [7.01, 0.578, 24.54], [3.43, 2.176, 20.83], [8.794, 0.573, 21.071], [8.76, -0.57, 24.962], [1.759, 8.495, 23.434], [3.509, 0.578, 24.54], [0.264, 7.09, 20.86], [5.138, 8.355, 21.323], [8.758, 7.126, 24.908], [3.361, 5.879, 20.878], [5.258, 7.123, 24.906], [8.761, 1.872, 24.91], [5.258, 3.24, 23.437], [7.01, 4.36, 23.146], [8.759, 3.247, 23.44], [8.85, 4.147, 17.724], [6.838, -0.521, 20.03], [10.18, 5.563, 19.767], [1.761, 7.124, 24.907], [5.26, 8.494, 23.434], [4.752, 0.569, 20.839], [8.812, -0.849, 19.584], [1.761, 4.683, 24.964], [1.7, 2.941, 21.418], [7.004, 1.833, 22.959], [5.011, 4.686, 14.623], [5.384, 2.905, 21.383], [2.419, 4.814, 14.819], [6.631, 6.484, 17.209], [7.898, 6.562, 12.851], [4.857, 6.931, 16.884], [3.779, 4.096, 19.897], [7.092, 6.106, 15.385], [3.901, 6.674, 14.299], [7.613, 5.354, 20.178], [10.13, 8.099, 18.942], [10.53, 8.073, 17.079], [9.741, 4.381, 15.294], [6.795, 7.74, 18.739], [3.122, 7.148, 19.412], [2.333, 6.608, 12.822], [0.493, 5.175, 13.729], [7.064, 3.792, 14.084], [10.284, 7.144, 14.501], [3.891, 3.215, 16.464], [8.431, 7.3, 14.565], [9.152, 4.049, 19.615], [5.325, 6.968, 12.813], [8.432, 0.44, 15.415], [7.256, 2.694, 19.633]]}, "run_times": ["melt and quench of 2 cells with the learned potential PET-MAD, 64 runs (168 atoms): 2,312 to 5,656 s each on 4 vCPUs (AMD EPYC, Intel Xeon).", "r²SCAN relaxation in VASP, 128 runs (168 atoms): 1,260 to 5,704 s each on 16 vCPUs (AMD EPYC, Intel Xeon).", "HSE06 single point in VASP, 4 runs (168 atoms): 2,047 to 4,325 s each on 16 vCPUs (AMD EPYC)."]}